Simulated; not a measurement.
{"property": "hyperfine couplings of a paramagnetic defect, as ESR and ENDOR would see them", "host": "silicon", "formula": "Si", "defect": "Se on a site of Si next to Se on a site of Si", "symbol": "Se_Si–Se_Si", "charge": 1, "spin_S": "1/2", "method": "Every coupling is calculated by DFT, and not measured, in the plane-wave PAW program VASP 6.6.1 (a patched build), with the tensors as in Szász, Hornos, Marsman and Gali (Phys. Rev. B 88, 075202). Each is under its method's name: the screened hybrid HSE06; DD-PBE0, an unscreened hybrid with a share of 1/ε∞ = 0.089 of exact exchange (with ε∞ from HSE06 in our DFT code); the meta-GGA r²SCAN; or the GGA PBEsol. With less exact exchange a trapped carrier tends to spread further. The cell has 216 sites, on r²SCAN's lattice from our DFT code, with the Γ point alone, a cutoff of 280 eV and the PAW files Se_GW and Si_GW. The starting structure and the spin came from an earlier search over sites, shapes and spins, in r²SCAN and HSE06 in our DFT code. HSE06 relaxed it at that spin, aiming at forces under 0.05 eV/Å. Each method was then made self-consistent at that one structure and spin, from HSE06's orbitals. To show the one k-point's error, which is probably smaller in the hybrids, PBEsol was also run on a 2×2×2 Monkhorst–Pack mesh. It leaves out the frozen core's polarisation at Se and Si. The calculation is scalar-relativistic, with no spin–orbit coupling, and so has no g shift and no orbital term. It has no vibrations either. Nuclear spins, moments and abundances are from EasySpin's table, after Stone (IAEA INDC(NDS)-0658 and 0650).", "lab_check": "For nuclei other than transition-metal guests' own, the method passed its check against 73 measured couplings of 45 centres: HSE06's median error in a coupling's size was 7%, with 65 within 30%. DD-PBE0's was 7%, r²SCAN's 10% and PBEsol's 19%. HSE06's median error in 16 measured quadrupole couplings' sizes was 8%, and 58 of 71 centres had the point group of their source's model. Signs weren't checked, and many of the measured values were read from abstracts or from others' tables. Another 8 measured centres have no finished calculation. This centre was among the measured ones, and HSE06's error in size was +0% for the coupling of Se that it puts at 619 MHz.", "known_error": "In tests in HSE06 on a few centres, the largest coupling of the atom with the most spin changed by up to 7% in a cell twice as large (5 centres, in SiC, AlN, Si₃N₄ and HfO₂), by up to 3% with a higher cutoff and finer grids (9 centres), and by under 1% when relaxed further (10). In the first two of those tests, weaker couplings changed by up to 11% and 6%. All of those were at the Γ point. For five more centres in smaller cells of InGaZnO₄, In₂O₃ and ZnO, three of them at a mean-value point, the higher cutoff and finer grids changed none by over 4%. In narrower gaps the spin reaches further, and the errors are larger: for Se⁺ in Si, in PBEsol, 512 sites on a mesh changed the nearest Si's coupling by about 20%, and a weaker one by over a factor of two. Each PAW file was tested on a few small radicals or free ions, against all-electron X2C in PySCF in the same functional, with the coupling's operator by our own code. Each isotope below has VASP's error in a for the worst test with s-like spin, and for the worst with pure p or d spin, whose a comes from polarisation alone, where there was such a test. Those errors are percentages of the all-electron HSE06 value, and a positive one lies on the side away from zero. With p or d spin, much of r²SCAN's and PBEsol's difference from HSE06 in a is this error in the core's treatment, so b and the atoms' spins compare the functionals more fairly. The field gradients weren't tested in that way. Quadrupole couplings of B, Zn, Ga, Ge and In may be somewhat off. Searching 61 defects again, with three times the random moves, found a lower state at 7 of their 183 stable charges (4%).", "definitions": "Couplings are for H = S·A·I, with the state's whole spin S, and include the sign of the isotope's magnetic moment. The isotropic part a is the contact term. The axial part b is half of the dipolar principal value of largest size, so an axial tensor has a + 2b along its axis and a − b across it. At g = 2, 28.0 MHz splits a line by 1 mT. Vzz is the electric field gradient's principal value of largest size, and η is |Vxx − Vyy|/|Vzz|. In the methods other than HSE06, b and Vzz are from the principal values whose axes lie nearest to HSE06's. An atom's spin is the net spin, in electrons, of all the space that is nearer to it than to any other atom, so a vacancy's is shared among its neighbours. The parts by angular momentum are those within its PAW sphere, which misses much of a diffuse orbital and can take in some of a neighbour's. Places are in Å from the defect's middle. They and the axes are in the Cartesian frame of the primitive cell below. A small v is a vacancy.", "notes": ["In HSE06 22% of the net spin lies on the half of the cell's atoms that are furthest from the defect and from its main spins, so its couplings probably depend on the cell's size.", "In PBEsol on the mesh a level is partly filled, or a filled one lies above an empty one, so there the state isn't a gapped ground state at this spin.", "In PBEsol the largest coupling of the atom with the most spin differs between the one k-point and the mesh by 26% of the larger, so the other methods' values may be rough too."], "structure_in_HSE06": {"in_words": "One Se lies 0.39 Å from a 4-fold site of Si, with 3 Si at 2.40 Å. One Se lies 0.39 Å from a 4-fold site of Si, with 3 Si at 2.40 Å. Those two atoms are 3.14 Å apart.", "atoms_as_element_x_y_z_spin": ["Se -0.91 0.91 0.91 0.02", "Se 0.91 -0.91 -0.91 0.02", "Si -2.17 -0.69 2.17 0.05", "Si 2.17 0.69 -2.17 0.05", "Si 2.18 -2.16 0.70 0.05", "Si -0.70 -2.16 -2.18 0.05", "Si 0.70 2.16 2.17 0.05", "Si -2.17 2.16 -0.70 0.05"]}, "spin_on_all_atoms_by_element": {"HSE06": {"Se": 0.03, "Si": 0.96}, "DD-PBE0": {"Se": 0.04, "Si": 0.96}, "r²SCAN": {"Se": 0.03, "Si": 0.97}, "PBEsol": {"Se": 0.04, "Si": 0.96}, "PBEsol on the mesh": {"Se": 0.04, "Si": 0.96}}, "isotopes": {"⁷⁷Se": {"I": "1/2", "γ/2π_MHz/T": 8.157, "natural_abundance_percent": 7.63, "tests_on_radicals": {"with s-like spin": {"all_electron_a_in_HSE06_MHz": 1098, "VASP's_error_percent": {"HSE06": 2, "r²SCAN": -3, "PBEsol": 5}}, "with pure p spin": {"all_electron_a_in_HSE06_MHz": -26.3, "VASP's_error_percent": {"HSE06": 36, "r²SCAN": 220, "PBEsol": -86}}, "VASP's_error_in_b_in_HSE06_percent": 2}}, "²⁹Si": {"I": "1/2", "γ/2π_MHz/T": -8.465, "natural_abundance_percent": 4.6832, "tests_on_radicals": {"with s-like spin": {"all_electron_a_in_HSE06_MHz": -416, "VASP's_error_percent": {"HSE06": 1, "r²SCAN": -5, "PBEsol": 2}}, "with pure p spin": {"all_electron_a_in_HSE06_MHz": -145, "VASP's_error_percent": {"HSE06": 3, "r²SCAN": -15, "PBEsol": 8}}, "VASP's_error_in_b_in_HSE06_percent": -1}}}, "about_the_shells": "No symmetry was imposed on the runs. The approximate point group has those of the crystal's operations that keep the nearby atoms within 0.07 Å (0.2 Å in a flexible network, if its bonds match), and the main spins and their couplings within 15%, in HSE06 or on a mesh if one was run. Spins and tensors are averaged over it, since the supercell and its k-point often have less symmetry than the defect. Where they split like nuclei by more than that, the group found is too low. A shell is the nuclei of one element that lie about as far from the defect's middle and whose principal values match within about 5% of the largest, by symmetry or by chance. Its values are their mean, and its place, neighbours and axis are those of one of them. Only the defect's own atoms, those with the most spin and the most strongly coupled are given, and none that lies nearly as close to the defect's image in the next cell. The values are for one frozen structure, whose spin can be gathered on fewer atoms than ESR finds. A real centre that hops or tunnels between like distortions shows their average, and one on another of the host's sites may differ.", "approximate_point_group": "D3d", "shells": [{"nucleus": "⁷⁷Se", "count": 2, "role": "the defect's own", "place_Å": "-0.91 0.91 0.91", "from_the_nearest_atom_with_the_most_spin_Å": 2.4, "neighbours": "3 Si at 2.40 Å", "spin_on_each_atom": {"HSE06": 0.017, "DD-PBE0": 0.018, "r²SCAN": 0.013, "PBEsol": 0.019, "PBEsol on the mesh": 0.022}, "spin_in_its_sphere_in_HSE06": {"s": 0.018, "p": -0.009, "d": 0.002}, "isotropic_a_MHz": {"HSE06": 608, "DD-PBE0": 571, "r²SCAN": 579, "PBEsol": 486, "PBEsol on the mesh": 532}, "axial_b_MHz": {"HSE06": 5.39, "DD-PBE0": 3.88, "r²SCAN": 6.12, "PBEsol": 2.13, "PBEsol on the mesh": 2.82}, "principal_values_in_HSE06_MHz": [619, 602, 602], "axis_of_b_in_HSE06": "0.58 -0.58 -0.58"}, {"nucleus": "²⁹Si", "count": 6, "role": "the one with the most spin in HSE06", "place_Å": "2.18 -2.16 0.70", "neighbours": "3 Si at 2.32 to 2.35 Å and 1 Se at 2.40 Å", "spin_on_each_atom": {"HSE06": 0.054, "DD-PBE0": 0.052, "r²SCAN": 0.056, "PBEsol": 0.046, "PBEsol on the mesh": 0.048}, "spin_in_its_sphere_in_HSE06": {"s": 0.002, "p": 0.017, "d": 0.001}, "isotropic_a_MHz": {"HSE06": -14.2, "DD-PBE0": -12.8, "r²SCAN": -18.6, "PBEsol": -10.7, "PBEsol on the mesh": -17.9}, "axial_b_MHz": {"HSE06": -5.44, "DD-PBE0": -5.45, "r²SCAN": -5.85, "PBEsol": -4.87, "PBEsol on the mesh": -4.85}, "principal_values_in_HSE06_MHz": [-25.1, -8.8, -8.75], "axis_of_b_in_HSE06": "0.60 -0.60 0.54"}, {"nucleus": "²⁹Si", "count": 6, "place_Å": "4.78 0.68 0.68", "from_the_nearest_atom_with_the_most_spin_Å": 3.86, "neighbours": "4 Si at 2.35 to 2.36 Å", "spin_on_each_atom": {"HSE06": 0.006, "DD-PBE0": 0.006, "r²SCAN": 0.006, "PBEsol": 0.006, "PBEsol on the mesh": 0.007}, "spin_in_its_sphere_in_HSE06": {"s": 0.002}, "isotropic_a_MHz": {"HSE06": -14.4, "DD-PBE0": -13.6, "r²SCAN": -13.9, "PBEsol": -13.5, "PBEsol on the mesh": -12.3}, "axial_b_MHz": {"HSE06": -0.44, "DD-PBE0": -0.4, "r²SCAN": -0.5, "PBEsol": -0.3, "PBEsol on the mesh": -0.39}, "principal_values_in_HSE06_MHz": [-15.3, -14.0, -13.9], "axis_of_b_in_HSE06": "0.72 -0.49 -0.49"}, {"nucleus": "²⁹Si", "count": 12, "place_Å": "-2.04 4.76 -3.39", "from_the_nearest_atom_with_the_most_spin_Å": 3.74, "neighbours": "4 Si at 2.35 to 2.37 Å", "spin_on_each_atom": {"HSE06": 0.008, "DD-PBE0": 0.008, "r²SCAN": 0.008, "PBEsol": 0.008, "PBEsol on the mesh": 0.008}, "spin_in_its_sphere_in_HSE06": {"s": 0.001, "p": 0.001}, "isotropic_a_MHz": {"HSE06": -11.9, "DD-PBE0": -11.5, "r²SCAN": -11.8, "PBEsol": -10.8, "PBEsol on the mesh": -7.95}, "axial_b_MHz": {"HSE06": -0.49, "DD-PBE0": -0.48, "r²SCAN": -0.55, "PBEsol": -0.44, "PBEsol on the mesh": -0.36}, "principal_values_in_HSE06_MHz": [-12.8, -11.7, -11.0], "axis_of_b_in_HSE06": "0.92 -0.01 0.40"}, {"nucleus": "²⁹Si", "count": 12, "place_Å": "0.68 4.76 -6.12", "from_the_nearest_atom_with_the_most_spin_Å": 5.86, "neighbours": "4 Si at 2.35 to 2.36 Å", "spin_on_each_atom": {"HSE06": 0.006, "DD-PBE0": 0.006, "r²SCAN": 0.006, "PBEsol": 0.006, "PBEsol on the mesh": 0.006}, "spin_in_its_sphere_in_HSE06": {"s": 0.001, "p": 0.001}, "isotropic_a_MHz": {"HSE06": -10.3, "DD-PBE0": -9.93, "r²SCAN": -9.8, "PBEsol": -9.74, "PBEsol on the mesh": -8.76}, "axial_b_MHz": {"HSE06": -0.36, "DD-PBE0": -0.36, "r²SCAN": -0.39, "PBEsol": -0.29, "PBEsol on the mesh": -0.37}, "principal_values_in_HSE06_MHz": [-11.0, -9.98, -9.87], "axis_of_b_in_HSE06": "0.82 -0.53 0.23"}, {"nucleus": "²⁹Si", "count": 6, "caution": "Some of these results are doubtful; see the notes after them.", "place_Å": "-6.14 0.68 0.68", "from_the_nearest_atom_with_the_most_spin_Å": 4.45, "neighbours": "4 Si at 2.35 to 2.36 Å", "spin_on_each_atom": {"HSE06": 0.002, "DD-PBE0": 0.002, "r²SCAN": 0.002, "PBEsol": 0.002, "PBEsol on the mesh": 0.002}, "spin_in_its_sphere_in_HSE06": {"s": 0.001}, "isotropic_a_MHz": {"HSE06": -9.33, "DD-PBE0": -9.22, "r²SCAN": -9.06, "PBEsol": -9.94, "PBEsol on the mesh": -6.27}, "axial_b_MHz": {"HSE06": 0.05, "DD-PBE0": 0.04, "r²SCAN": 0.06, "PBEsol": 0.03, "PBEsol on the mesh": 0.03}, "principal_values_in_HSE06_MHz": [-9.39, -9.37, -9.23], "notes_on_the_results": {"caution": ["Between the one k-point and the mesh, PBEsol differs by over a third in this shell's largest hyperfine coupling, so every method is rough there."]}}, {"nucleus": "²⁹Si", "count": 6, "place_Å": "-4.76 -3.40 -3.40", "from_the_nearest_atom_with_the_most_spin_Å": 4.41, "neighbours": "4 Si at 2.35 to 2.36 Å", "spin_on_each_atom": {"HSE06": 0.002, "DD-PBE0": 0.002, "r²SCAN": 0.002, "PBEsol": 0.002, "PBEsol on the mesh": 0.002}, "spin_in_its_sphere_in_HSE06": {"s": 0.001}, "isotropic_a_MHz": {"HSE06": -8.15, "DD-PBE0": -7.94, "r²SCAN": -8.23, "PBEsol": -8.2, "PBEsol on the mesh": -6.18}, "axial_b_MHz": {"HSE06": 0.06, "DD-PBE0": 0.05, "r²SCAN": 0.06, "PBEsol": 0.05, "PBEsol on the mesh": 0.02}, "principal_values_in_HSE06_MHz": [-8.26, -8.15, -8.03]}, {"nucleus": "²⁹Si", "count": 12, "place_Å": "2.02 3.40 0.67", "from_the_nearest_atom_with_the_most_spin_Å": 2.35, "neighbours": "4 Si at 2.35 to 2.37 Å", "spin_on_each_atom": {"HSE06": 0.01, "DD-PBE0": 0.009, "r²SCAN": 0.008, "PBEsol": 0.009, "PBEsol on the mesh": 0.01}, "spin_in_its_sphere_in_HSE06": {"p": -0.001, "d": 0.001}, "isotropic_a_MHz": {"HSE06": 3.5, "DD-PBE0": 3.11, "r²SCAN": 3.94, "PBEsol": 2.54, "PBEsol on the mesh": 1.32}, "axial_b_MHz": {"HSE06": -0.31, "DD-PBE0": -0.3, "r²SCAN": -0.39, "PBEsol": -0.26, "PBEsol on the mesh": -0.24}, "principal_values_in_HSE06_MHz": [4.06, 3.57, 2.88], "axis_of_b_in_HSE06": "-0.60 0.63 -0.49"}], "agreement_between_methods": {"about": "Each is against HSE06. The overlap is 1 − Σ|s − s′|/Σ(|s| + |s′|) over all atoms, and is 1 where their spins are the same. The counts and the mean are over the shells above that have a principal value of 5 MHz or more in HSE06, and the mean is of the changes' sizes, in the principal value whose axis lies nearest to that of HSE06's largest.", "DD-PBE0": {"overlap_of_the_atoms'_spins": 0.99, "shells_with_the_same_sign_of_a": "7 of 7", "same_strongest_shell": true, "mean_change_in_the_largest_principal_value_percent": 4}, "r²SCAN": {"overlap_of_the_atoms'_spins": 0.97, "shells_with_the_same_sign_of_a": "7 of 7", "same_strongest_shell": true, "mean_change_in_the_largest_principal_value_percent": 5}, "PBEsol": {"overlap_of_the_atoms'_spins": 0.95, "shells_with_the_same_sign_of_a": "7 of 7", "same_strongest_shell": true, "mean_change_in_the_largest_principal_value_percent": 10}}, "host_crystal": {"space_group": "Fd-3m", "primitive_cell_Å": ["0.0000 2.7221 -2.7221", "-2.7221 -2.7221 0.0000", "0.0000 2.7221 2.7221"], "supercell_matrix": [[-3, -6, -3], [-3, 0, 3], [-3, 0, -3]], "nearest_image_Å": 16.3}, "run_times": ["a rough start in PBEsol or PBEsol+U, an HSE06 relaxation, and the couplings in HSE06 and then in the three other methods, and in PBEsol on a mesh, in VASP (216 atoms): 3,829 s on 32 vCPUs (AMD EPYC)."]}